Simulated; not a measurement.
{"formula": "SrCaSe2", "space_group": "R-3m", "property": "lattice thermal conductivity", "of": {"temperature_K": 300}, "method": {"name": "the phonons' Boltzmann equation with three-phonon, four-phonon and isotope scattering, and wave-like tunnelling between branches, on forces from r²SCAN+rVV10", "program": "The DFT code, phono3py 4.13 and FourPhonon 1.3, with our own scripts for the force constants", "known_error": "In our test of r²SCAN near 300 K on 44 crystals that are bonded in three dimensions, it lay typically 13% above single crystals' measured values and 50% above polycrystals', and one in ten was off by a factor of 2."}, "notes": ["Sr and Ca are ordered here on sites with like surroundings, over which a real sample may mix them at random. The conductivity is the ordered model's. Scattering by disorder is left out, so the disordered alloy's may be several times lower, above all where it mixes unlike masses.", "The conductivity is a mean over directions, for the perfect lattice as it is at 0 K, whether or not that survives to this temperature.", "The force constants were fitted to the forces in 108 randomly displaced supercells, with Born charges found by perturbation theory with r²SCAN.", "The strongest bonds set the cubic forces' share, which says little of a loosely held atom.", "The carriers' medians are weighted by the heat that each mode carries, and that of the free path needn't be the product of the other two. These medians follow whichever modes still carry the heat, so more scattering can raise them.", "Branches are counted from the lowest at each wavevector.", "The phonons' mesh has 3,249 wavevectors, and a listed mode's share of the heat is that of all its equivalent wavevectors together. The modes nearest Γ also stand for the longer waves that the mesh misses, so their shares, and those of the lowest frequencies, depend on the mesh.", "Tunnelling between branches is in the conductivity, and is left out of the shares of the heat and of the medians.", "The grains' walls are taken to scatter every phonon.", "Wavevectors q are in the reciprocal axes of the conventional cell.", "The remaining notes are on the crystal's structure and ground state.", "The gap in r²SCAN+rVV10 is typically 20 to 30% too narrow, by our tests."], "structure": {"cell": {"a": 4.295, "c": 21.062}, "sites": [["Sr", "3a", 0, 0, 0], ["Ca", "3b", 0, 0, 0.5], ["Se", "6c", 0, 0, 0.2456]], "relaxed_in": "r²SCAN+rVV10", "starting_structure": "a calculated one from the Alexandria database"}, "values": {"conductivity_W_per_m_K": 9.7, "conductivity_by_axis_W_per_m_K": {"a": 9.6, "b": 9.6, "c": 10}, "isotopically_pure_conductivity_W_per_m_K": 10, "conductivity_in_100_nm_grains_W_per_m_K": 6.8, "frequency_below_which_heat_is_carried_in_100_nm_grains_cm-1": {"50%": 87, "90%": 136}, "percent_of_heat_by_the_lowest_three_branches_in_100_nm_grains": 62, "lattice_thermal_diffusivity_mm2_per_s": 6.9, "isochoric_heat_capacity_MJ_per_m3_K": 1.42, "heat_carriers": {"median_free_path_nm": 29, "median_speed_km_per_s": 2.1, "median_lifetime_ps": 13, "percent_of_heat_capacity_that_carries_half_the_heat": 6.9}, "frequency_below_which_heat_is_carried_cm-1": {"50%": 77, "90%": 131}, "percent_of_heat_by_frequency_cm-1": {"0 to 20": 6, "20 to 40": 11, "40 to 60": 17, "60 to 80": 19, "80 to 100": 17, "100 to 120": 13, "120 to 140": 11, "140 to 160": 3, "over 160": 3}, "percent_of_heat_by_branch": {"1": 31, "2": 20, "3": 19, "4": 9, "5": 9, "6": 6, "7 to 12": 7}, "modes_that_carry_the_most_heat": [{"branch": 1, "at": "q = (1/19, 1/19, 0)", "equivalent_wavevectors": 6, "frequency_cm-1": 20, "speed_km_per_s": 2.4, "lifetime_ps": 390, "percent_of_heat": 2.2}, {"branch": 3, "at": "q = (0, 0, 1/3)", "equivalent_wavevectors": 2, "frequency_cm-1": 24, "speed_km_per_s": 4.5, "lifetime_ps": 140, "percent_of_heat": 1.4}, {"branch": 1, "at": "q = (1/19, 1/19, 2/3)", "equivalent_wavevectors": 12, "frequency_cm-1": 32, "speed_km_per_s": 2.3, "lifetime_ps": 150, "percent_of_heat": 1.4}, {"branch": 1, "at": "q = (0, 1/19, 1/3)", "equivalent_wavevectors": 6, "frequency_cm-1": 18, "speed_km_per_s": 2.5, "lifetime_ps": 160, "percent_of_heat": 1.2}, {"branch": 1, "at": "q = (1/19, 0, 1/3)", "equivalent_wavevectors": 6, "frequency_cm-1": 18, "speed_km_per_s": 2.5, "lifetime_ps": 120, "percent_of_heat": 0.9}, {"branch": 2, "at": "q = (2/19, 0, 1/3)", "equivalent_wavevectors": 6, "frequency_cm-1": 26, "speed_km_per_s": 2.3, "lifetime_ps": 160, "percent_of_heat": 0.8}, {"branch": 2, "at": "q = (1/19, 0, 1/3)", "equivalent_wavevectors": 6, "frequency_cm-1": 18, "speed_km_per_s": 2.7, "lifetime_ps": 88, "percent_of_heat": 0.7}, {"branch": 1, "at": "q = (2/19, 1/19, 1/3)", "equivalent_wavevectors": 12, "frequency_cm-1": 33, "speed_km_per_s": 2.3, "lifetime_ps": 84, "percent_of_heat": 0.7}], "heat_capacity_weighted_anharmonic_linewidth_percent_of_frequency": 0.78, "cubic_forces_at_classical_thermal_displacements_percent_of_harmonic": 18, "four_phonon_percent_of_heat_carrying_phonons_scattering": 13, "tunnelling_percent_of_conductivity": 1}, "ground_state": {"method": "r²SCAN+rVV10", "program": "dft", "energy_above_hull_meV_per_atom": 10, "magnetic_order": "none"}, "notes_on_the_results": {"notes": ["The conductivity would be 20% higher without four-phonon scattering, and 3% lower in the relaxation-time approximation.", "Our own correction for the longest sound waves, which phono3py's mesh samples poorly, gives 4% of the conductivity.", "By the fitted force constants, the lowest optical mode at Γ is 121 cm⁻¹, moving the atoms mostly perpendicular to c, with 100% of its kinetic energy on Se; and the lowest mode of the waves that double the cell, at q = (0, 0, 3/2), is 65 cm⁻¹, moving the atoms mostly perpendicular to c, with 57% of its kinetic energy on Sr and 43% on Se. A mode can be low because its atoms are heavy, so these shares needn't show which atom is held most loosely.", "A separate calculation of its harmonic spectrum, by frozen waves, found no imaginary mode at its own wavevectors."]}, "run_times": {"this_property": ["Drawing of randomly displaced supercells: 1 s on 4 vCPUs (AMD EPYC).", "r²SCAN+rVV10 single point, 68 runs: from 6 s (24 atoms, 12 k-points) to 20 s (32 atoms, 18 k-points) on 16 vCPUs (AMD EPYC), summing to 12 min.", "r²SCAN+rVV10 single point, 44 runs: from 9 s (16 atoms, 2×2×2 k-mesh) to 24 s (20 atoms, 16 k-points) on 4 vCPUs (AMD EPYC), summing to 12 min.", "r²SCAN DFPT permittivity and Born charges with their ground state (4 atoms, 108 k-points, further k-points of its own for the field's response): 20 s on 4 vCPUs (AMD EPYC).", "phono3py and FourPhonon, phonon Boltzmann transport with three-phonon scattering and randomly sampled four-phonon processes, after a fit of force constants to given forces (4 atoms, 3,249 three-phonon q-points): 2.6 min on 16 vCPUs (Intel Xeon).", "Together these used 4.7 vCPU-hours."]}}